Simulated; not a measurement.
{"formula": "Pb2CuCl6", "space_group": "P2_1/c", "property": "orbital make-up of the electronic states", "method": {"name": "r²SCAN+U+rVV10 (U = 3 eV on Cu), with Löwdin's projections of the states", "program": "our DFT code", "known_error": "In our tests on eleven compounds of Cr to Ni, VASP's U, which acts on other orbitals than our DFT code's, gave the d states 1 to 9 points more of the valence edge, in one made the lowest empty state another band's, and moved the d states' centre up by up to 0.4 eV and the anion's p down by up to 0.6 in the five where those were compared, while another choice of orbitals often changes a share by 10 to 60% of itself."}, "notes": ["Our DFT code projects the states on free atoms' orbitals, made orthogonal by Löwdin's method, and our own script averages over energy, so counts and shares are approximate.", "A shell's centre is the mean energy of the middle 80% of its filled states, over all its element's atoms, and its marks are the means around their 10% and 90% points. Its count includes its share of the bonds, so a formally empty shell has one too.", "Energies are from the valence-band top, and states are counted down to −12 eV, or −17 for Pb 6s, Pb 6p and Cl 3p. A shell may have gaps between its marks, so its centre is a mean and needn't be a level. Weight in a distant band can pull a mark far out, and the centre too.", "The U lowers the filled states of the shell that it acts on and raises the empty ones, so these figures depend on its size.", "The shares of the highest filled and the lowest empty state are means over any states that are degenerate with them. Those within 0.3 eV can differ, since a flatter band nearby can outweigh that state.", "The rest of the states lies in shells that aren't named, such as most elements' outer s, or in no orbital, as between the atoms. Most metals' empty p shells aren't projected on, so their neighbours' counts and shares take in part of that weight.", "These states are calculated without spin–orbit coupling, which would split Pb 6p.", "The remaining notes are on the crystal's structure and ground state.", "In our tests on five chlorides and bromides, the gap in r²SCAN with a U was up to 1.5 eV too narrow.", "r²SCAN+U+rVV10 can choose the wrong magnetic order, or give one to a crystal that really has none.", "Where Cu is beyond divalent, the gap and the moments can be false: r²SCAN with a U gave both to LaCuO₃, whose films are paramagnetic metals (Wang et al., arXiv:2504.07369, 2025)."], "caution": "The crystal's structure or ground state is in some doubt; see the notes after the results.", "values": {"filled_shells": {"Pb 6s": {"electrons_per_atom": 2.0, "centre_eV": -5.82, "lower_mark_eV": -7.2, "upper_mark_eV": -0.5}, "Pb 6p": {"electrons_per_atom": 1.2, "centre_eV": null, "lower_mark_eV": null, "upper_mark_eV": -1.4}, "Cu 3d": {"electrons_per_atom": 9.3, "centre_eV": -3.37, "lower_mark_eV": -4.8, "upper_mark_eV": -1.5}, "Cl 3p": {"electrons_per_atom": 5.5, "centre_eV": -1.81, "lower_mark_eV": -3.9, "upper_mark_eV": -0.4}}, "shares_within_0.3_eV_of_the_valence_band_top_percent": {"Cl 3p": 81, "Cu 3d": 10, "Pb 6s": 8, "Pb 6p": 1, "the rest": 1}, "shares_within_0.3_eV_of_the_conduction_band_bottom_percent": {"Cu 3d": 54, "Cl 3p": 43, "Pb 6p": 1, "the rest": 2}, "shares_of_the_highest_filled_state_percent": {"Cl 3p": 77, "Pb 6s": 13, "Cu 3d": 9, "Pb 6p": 1, "the rest": 1}, "shares_of_the_lowest_empty_state_percent": {"Cu 3d": 55, "Cl 3p": 39, "Pb 6p": 3, "the rest": 3}, "other_spins_edge_below_the_valence_band_top_eV": 0.1, "other_spins_edge_above_the_conduction_band_bottom_eV": 2.7, "top_and_bottom_have_opposite_spins": false}, "structure": {"cell": {"a": 6.26, "b": 7.762, "c": 10.894, "beta": 123.62}, "sites": [["Pb", "4e", 0.2705, 0.1074, 0.7312], ["Cu", "2a", 0, 0, 0], ["Cl", "4e", 0.1379, 0.0234, 0.2426], ["Cl", "4e", 0.2213, 0.678, 0.052], ["Cl", "4e", 0.361, 0.1526, 0.0485]], "relaxed_in": "r²SCAN+U+rVV10 (U = 3 eV on Cu)", "starting_structure": "a calculated one from the Alexandria database"}, "ground_state": {"method": "r²SCAN+U+rVV10", "program": "our DFT code", "energy_above_hull_meV_per_atom": 12, "magnetic_order": "ferromagnetic", "kind_of_order_is_decided_in_this_method": false}, "notes_on_the_results": {"notes": ["Part of Pb 6p lies far down, among the s bands, which pull its lower mark down to −14.3 eV, and can pull its centre too, which comes out at −4.48 eV, so neither is given as a value.", "The remaining notes are on the crystal's structure and ground state.", "The magnetic order is undecided, since the lowest states are too close to rank with confidence.", "The gap depends on the order: in r²SCAN+U+rVV10 and on the same k-points, another state, with opposed spins and no net moment, has a gap that is 0.06 eV wider.", "The electrons with a U may settle in several states, and this is the lowest that a search found in this cell."]}, "run_times": {"this_property": ["Our DFT code, r²SCAN+U+rVV10 single point with density of states (18 atoms, 48 k-points, 378-point k-mesh for the density of states, spin-polarised): 84 s on 16 vCPUs (AMD EPYC)."]}}